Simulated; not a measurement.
{"formula": "Y2RuSi", "space_group": "P2_1/m", "property": "Bader charges", "method": {"name": "r²SCAN, with Bader's analysis of the density", "program": "our DFT code", "known_error": "In our tests on over 100 crystals, our DFT code's and VASP's mean charges of an element differed by 0.01 e in the median, and by about 0.3 e at most, in perchlorates, where our DFT code's match a calculation with all the electrons."}, "notes": ["A Bader charge is not an oxidation state: in a salt it's usually smaller, and in an alloy it also counts how the atoms share the space.", "Our own script averages the atoms' charges, and gives any maximum of the density on a bond between two like atoms of a non-metal or metalloid to those atoms.", "Electrons between the atoms, as in an electride, count as an atom's unless the density has a maximum there."], "structure": {"cell": {"a": 5.901, "b": 3.753, "c": 8.343, "beta": 108}, "sites": [["Y", "2e", 0.2041, 0.25, 0.42], ["Y", "2e", 0.7217, 0.25, 0.9397], ["Ru", "2e", 0.1314, 0.25, 0.7805], ["Si", "2e", 0.6469, 0.25, 0.2819]], "relaxed_in": "r²SCAN", "starting_structure": "a calculated one from the Alexandria database"}, "values": {"mean_charges_e": {"Y": 1.55, "Ru": -1.97, "Si": -1.12}, "mean_basin_volumes_Å3": {"Y": 16.8, "Ru": 28.9, "Si": 25.4}}, "ground_state": {"method": "r²SCAN", "program": "our DFT code", "energy_above_hull_meV_per_atom": 72, "magnetic_order": "none"}, "run_times": {"this_property": ["Our DFT code, r²SCAN single point with Bader charges (8 atoms, 490 k-points): 10 s on 16 vCPUs (Intel Xeon)."]}}